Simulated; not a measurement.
{"formula": "CuMgP2O7", "space_group": "C2", "property": "electric field gradients and quadrupole couplings", "method": {"name": "r²SCAN+U (U = 3 eV on Cu)", "program": "dft", "known_error": "In our tests on 74 crystals, none a known magnet or with a U, 83 quadrupole couplings lay typically 10% from the measured ones, but small ones can be far off, and in four salts with nearly degenerate d orbitals Fe's Mössbauer splittings were mostly 1.6 to 3 times too large."}, "notes": ["The gradients are for atoms at rest. Vzz is the tensor's principal value of largest size. A coupling is the size of eQVzz/h, for the isotope's tabulated quadrupole moment Q (Stone, IAEA, INDC(NDS)-0833, 2021). A site's number counts its element's sites in the structure's order.", "The gradients are those of the magnetic state, whose order, uneven filling of the orbitals or slight distortion can give a site a gradient or an asymmetry that the structure's symmetry forbids. Where it makes a site's atoms differ, the largest is given. An NQR line leaves out the hyperfine field of that order, which would split it.", "The remaining notes are on the crystal's structure and ground state.", "In our tests on ten oxides and oxychlorides of divalent Cu, the gap in r²SCAN with a U missed measured ones by 0.4 eV on average, and was from 1.0 too narrow to 0.4 too wide.", "r²SCAN+U can choose the wrong magnetic order, or give one to a crystal that really has none."], "caution": "The crystal's structure or ground state is in some doubt; see the notes after the results.", "values": {"sites": {"Cu": {"Vzz_1e21_V_per_m2": -21.8, "asymmetry": 0.04, "Vzz_axis": "at 77° to its shortest bond (to O)", "isotope": "63Cu", "quadrupole_coupling_size_MHz": 116, "highest_NQR_line_MHz": 57.9}, "Mg": {"Vzz_1e21_V_per_m2": 2.67, "asymmetry": 0.2, "isotope": "25Mg", "quadrupole_coupling_size_MHz": 12.9, "highest_NQR_line_MHz": 3.83}, "P": {"Vzz_1e21_V_per_m2": 6.2, "asymmetry": 0.21}, "O1": {"Vzz_1e21_V_per_m2": 14.9, "asymmetry": 0.17, "isotope": "17O", "quadrupole_coupling_size_MHz": 9.2, "highest_NQR_line_MHz": 2.74}, "O2": {"Vzz_1e21_V_per_m2": 10.1, "asymmetry": 0.52, "isotope": "17O", "quadrupole_coupling_size_MHz": 6.27, "highest_NQR_line_MHz": 1.8}, "O3": {"Vzz_1e21_V_per_m2": 8.71, "asymmetry": 0.48, "isotope": "17O", "quadrupole_coupling_size_MHz": 5.39, "highest_NQR_line_MHz": 1.55}, "O4": {"Vzz_1e21_V_per_m2": 9.95, "asymmetry": 0.74, "isotope": "17O", "quadrupole_coupling_size_MHz": 6.16, "highest_NQR_line_MHz": 1.7}}}, "structure": {"cell": {"a": 6.589, "b": 8.199, "c": 4.535, "beta": 106.22}, "sites": [["Cu", "2a", 0, 0, 0], ["Mg", "2a", 0, 0.3759, 0], ["P", "4c", 0.2093, 0.6977, 0.4078], ["O", "2b", 0, 0.7373, 0.5], ["O", "4c", 0.1198, 0.1883, 0.2837], ["O", "4c", 0.1947, 0.5405, 0.2355], ["O", "4c", 0.2305, 0.8465, 0.2124]], "relaxed_in": "r²SCAN+U (U = 3 eV on Cu)", "starting_structure": "a calculated one from the Open Quantum Materials Database"}, "ground_state": {"method": "r²SCAN+U", "program": "dft", "energy_above_hull_meV_per_atom": 21, "magnetic_order": "antiferromagnetic"}, "notes_on_the_results": {"notes": ["By Löwdin's projections, Cu's d orbitals hold 9.21 electrons, and dxy + dx²−y² − (dxz + dyz)/2 − dz² is −0.73, with z along the axis of Vzz. These counts move charge from anions to cations, so they compare only between sites with like neighbours, and to about 0.03 electron. A positive imbalance makes Vzz more positive, but uneven p orbitals, which aren't counted, often outweigh it.", "The remaining notes are on the crystal's structure and ground state.", "The crystal lies 21 meV per atom above another structure of this formula, one from the Materials Project in space group P-1.", "The electrons with a U may settle in several states, and this is the lowest that a search found in this cell."]}, "run_times": {"this_property": ["r²SCAN+U single point with electric field gradients (22 atoms, 180 k-points, spin-polarised): 25 s on 16 vCPUs (AMD EPYC).", "r²SCAN+U single point (22 atoms, 180 k-points, spin-polarised): 37 s on 16 vCPUs (AMD EPYC).", "Together these used 17 vCPU-minutes."]}}